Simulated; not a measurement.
{"formula": "K3TbSi3O8(OH)2", "space_group": "Pnma", "property": "relaxed structure and formation energy", "method": {"name": "r²SCAN", "program": "our DFT code", "known_error": "On compounds of trivalent lanthanides with 4f in the core in our tests, it missed measured volumes by 1.5% and five formation enthalpies by 0.1 eV per atom on average. Its competing phases and elements may have used any of our builds. Put on one zero, their energies agreed within 0.13 meV per atom in nine of ten, but about one magnetic run in fifty ended in another state."}, "notes": ["The hull is built from a list of measured and predicted phases of these elements, in the same method. Most of those were relaxed by a learned potential and then loosely by DFT, which in a few left the potential's cell as it was.", "A label such as K1 counts that element's sites, in the structure's order.", "Our list of phases has no other structure of this formula, so none was compared.", "Tb is calculated as trivalent, with its 4f electrons held in the core, so their moment and levels are left out. Its PAW file is pslibrary's, regenerated with an added f projector that was set by agreement with VASP.", "Holding 4f in the core leaves false steps in formation energy from one lanthanide to the next. In our tests against measurement, and relative to La₂O₃, the sesquioxides in plain r²SCAN are bound too weakly by 0.4 eV for each Pr, 0.25 for Nd and 0.1 for Sm, and too strongly by up to 0.1 for Tb to Er and 0.2 for Tm. Gd's and Lu's, with 4f in the valence, are 0.15 and 0.2 too weak on that scale. The steps are smaller in alloys. The energy above the hull mostly cancels these steps. A frozen 4f shell overstates the lanthanides' contraction. In our r²SCAN tests against measured cells, insulators' volumes were typically 2% too large with Pr or Nd and 1 to 2% too small with Dy to Tm, against 0.5% too large with Y, La or Lu. Tb's filled 4f level can really lie above the anions' bands, and narrow the gap greatly. Tb₂O₃'s measured optical gap is 3.8 eV (quoted by Gillen et al., arXiv:1208.0503), while in our test HSE06 gave 5.1 with Tb's 4f shell frozen.", "The gap in r²SCAN is usually too narrow, unless a real 4f level lies inside it."], "structure": {"cell": {"a": 13.219, "b": 13.505, "c": 5.892}, "sites": [["K", "4c", 0.1267, 0.25, 0.0773], ["K", "8d", 0.1373, 0.017, 0.4162], ["Tb", "4c", 0.4587, 0.25, 0.9174], ["H", "8d", 0.0722, 0.0621, 0.8892], ["Si", "4c", 0.2478, 0.25, 0.5824], ["Si", "8d", 0.0986, 0.6021, 0.9155], ["O", "4c", 0.1273, 0.25, 0.5678], ["O", "4c", 0.294, 0.25, 0.8326], ["O", "8d", 0.0313, 0.6291, 0.136], ["O", "8d", 0.043, 0.6279, 0.6809], ["O", "8d", 0.1313, 0.0174, 0.9174], ["O", "8d", 0.2115, 0.6532, 0.9344]], "relaxed_in": "r²SCAN", "before_relaxation": {"source": "a measured one from the Crystallography Open Database", "space_group": "Pnma", "cell": {"a": 13.21, "b": 13.543, "c": 5.907}, "sites": [["K", "4c", 0.1278, 0.25, 0.078], ["K", "8d", 0.1385, 0.0163, 0.4136], ["Tb", "4c", 0.4582, 0.25, 0.9152], ["H", "8d", 0.069, 0.048, 0.896], ["Si", "4c", 0.2475, 0.25, 0.5789], ["Si", "8d", 0.0989, 0.6024, 0.9134], ["O", "4c", 0.1264, 0.25, 0.5648], ["O", "4c", 0.2934, 0.25, 0.8285], ["O", "8d", 0.0318, 0.6294, 0.1327], ["O", "8d", 0.0434, 0.6274, 0.6795], ["O", "8d", 0.1322, 0.0165, 0.9157], ["O", "8d", 0.2119, 0.6537, 0.9318]]}}, "values": {"formation_energy_eV_per_atom": -2.689, "energy_above_hull_meV_per_atom": 0, "band_gap_eV": 5.46, "gap_is_direct": true, "least_direct_gap_eV": 5.46, "density_g_per_cm3": 3.3, "volume_Å3_per_atom": 13.84, "magnetic_order_without_4f_moments": "none", "dimensions_of_bonding": 3, "is_polar": false, "nearest_neighbours_Å": {"H–O": 1.0, "Si–O": 1.6, "Tb–O": 2.23, "K–O": 2.64}, "neighbours": {"K1": "11 O at 2.64 to 3.28 Å", "K2": "8 O at 2.72 to 3.27 Å [3 more O at 3.75 to 3.78 Å]", "Tb": "6 O (2 at 2.23, 2 at 2.26 and 2 at 2.33 Å) [TbO₆ octahedron, angles 84 to 98°]", "H": "1 O at 1.00 Å, facing 1 O at 1.65 Å (O–H···O 174°)", "Si1 and Si2": "4 O at 1.60 to 1.67 Å [SiO₄ tetrahedron, angles 100 to 116°]", "O1": "1 Si at 1.60 Å, 1 Tb at 2.23 Å and 4 K (1 at 2.89, 1 at 3.00 and 2 at 3.27 Å)", "O2": "1 Si at 1.60 Å, 1 Tb at 2.23 Å and 1 K at 2.64 Å", "O3": "1 Si at 1.62 Å, 1 Tb at 2.33 Å and 2 K at 2.93 Å", "O4": "1 Si at 1.60 Å, 1 Tb at 2.26 Å and 3 K (1 at 2.80, 1 at 2.87 and 1 at 3.13 Å)", "O5": "1 H at 1.00 Å, 1 Si at 1.67 Å and 4 K at 2.94 to 3.28 Å", "O6": "2 Si at 1.65 and 1.66 Å (131° apart) and 2 K at 2.72 and 3.27 Å"}, "shortest_distances_of_other_pairs_Å": {"Si–Si": 3.01, "K–Si": 3.33, "Tb–Si": 3.42, "K–Tb": 3.67, "K–K": 3.73}, "lowest_mixture_of_other_formulas": [{"formula": "KHSiO3", "space_group": "Cmce", "share_of_atoms": 0.526, "formation_energy_eV_per_atom": -2.34, "structure_is_from": "the Materials Project"}, {"formula": "K3TbSi2O7", "space_group": "P6_3/mcm", "share_of_atoms": 0.304, "formation_energy_eV_per_atom": -2.944, "structure_is_from": "the Materials Project"}, {"formula": "Tb2Si2O7", "space_group": "P-1", "share_of_atoms": 0.129, "formation_energy_eV_per_atom": -3.51, "structure_is_from": "the Materials Project"}, {"formula": "Tb(OH)3", "space_group": "P6_3/m", "share_of_atoms": 0.041, "formation_energy_eV_per_atom": -2.12, "structure_is_from": "the Materials Project"}], "energy_above_that_mixture_meV_per_atom": -23}, "measured": ["Measured at 180 K: a = 13.210 Å, b = 13.543 Å and c = 5.907 Å (Ananias et al., Journal of the American Chemical Society, 2004; COD 4112878). The relaxed volume is 0.5% smaller. In the measured cell, the relaxed fractional coordinates put every atom but H within 0.03 Å of its measured place, and every H within 0.20 Å. A measured place of H is often rough, above all where it was found with X-rays, which hardly see H and put it too near the atom that it is bonded to.", "Measured: volume 13.91 Å³/atom (180 K, diffraction)."], "notes_on_the_results": {"notes": ["DFT reaches this structure both by itself and after a learned potential has taken the relaxation's first steps. No distortion of lower symmetry was looked for, except any that an order of spins or orbitals brings, so the crystal may be unstable against one.", "Through its 6 O, Tb shares corners with 6 Si. Through its 4 O, Si1 shares corners with 2 Tb and 2 Si (Si–O–Si 131°). Through its 4 O, Si2 shares corners with 2 Tb and 1 Si (Si–O–Si 131°). That count leaves out K.", "The formation energy is relative to bcc K, hcp Tb (taken without spin, though weak 5d moments would lower that metal by about 20 meV per atom in r²SCAN with 4f frozen), H₂ molecules, diamond Si and O₂ molecules.", "The relaxed crystal is itself among the listed phases, one from the Materials Project, and the Materials Project or the COD lists a sample in its space group.", "No moments survive from a start with parallel spins.", "The band gap is direct, at Γ."]}, "run_times": {"relaxation_and_ground_state": ["The learned potential PET-OMat, first guess at the structure, which DFT may not use (76 atoms): 18 s on 4 vCPUs (AMD EPYC).", "Our DFT code, r²SCAN single point, 3 runs (76 atoms): from 22 s (40 k-points) to 24 s (8 k-points, spin-polarised) on 16 vCPUs (AMD EPYC), summing to 69 s.", "Our DFT code, r²SCAN relaxation, 2 runs (76 atoms, 8 k-points, 6 steps): 25 to 27 s each on 16 vCPUs (AMD EPYC).", "Our DFT code, r²SCAN single point with band energies, 2 runs (76 atoms, 8 k-points): 17 s (bands at 5 k-points) and 59 s (bands at 56 k-points) on 16 vCPUs (AMD EPYC).", "Together these used 54 vCPU-minutes."]}}